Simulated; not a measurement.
{"formula": "Cs2DyCl5", "space_group": "Pnma", "property": "Bader charges", "method": {"name": "r²SCAN+rVV10, with Bader's analysis of the density", "program": "our DFT code", "known_error": "In our tests on ten compounds of lanthanides with 4f in the core, our DFT code's charge on the lanthanide was 0.03 to 0.08 e higher than VASP's, and no other element's differed by more."}, "notes": ["A Bader charge is not an oxidation state: in a salt it's usually smaller, and in an alloy it also counts how the atoms share the space.", "Our own script averages the atoms' charges, and gives any maximum of the density on a bond between two like atoms of a non-metal or metalloid to those atoms.", "The remaining notes are on the crystal's structure and ground state.", "Dy is calculated as trivalent, with its 4f electrons held in the core, so their moment and levels are left out. Its PAW file is pslibrary's, regenerated with an added f projector that was set by agreement with VASP.", "The gap in r²SCAN+rVV10 is usually too narrow, but the 4f levels that are left out, above all Pr's and Tb's, can really lie inside a wide gap, and make the real one narrower still."], "structure": {"cell": {"a": 9.359, "b": 7.399, "c": 15.139}, "sites": [["Cs", "4c", 0.029, 0.25, 0.2087], ["Cs", "4c", 0.3299, 0.25, 0.9157], ["Dy", "4c", 0.3162, 0.25, 0.5668], ["Cl", "4a", 0, 0, 0], ["Cl", "4c", 0.205, 0.25, 0.4075], ["Cl", "4c", 0.4837, 0.25, 0.7029], ["Cl", "8d", 0.1577, 0.5093, 0.6204]], "relaxed_in": "r²SCAN+rVV10", "starting_structure": "a measured one from the Crystallography Open Database"}, "values": {"mean_charges_e": {"Cs": 0.88, "Dy": 2.11, "Cl": -0.77}, "mean_basin_volumes_Å3": {"Cs": 38.2, "Dy": 14.9, "Cl": 33.6}}, "ground_state": {"method": "r²SCAN+rVV10", "program": "our DFT code", "energy_above_hull_meV_per_atom": 0, "magnetic_order_without_4f_moments": "none"}, "run_times": {"this_property": ["Our DFT code, r²SCAN+rVV10 single point with Bader charges (32 atoms, 48 k-points): 57 s on 16 vCPUs (AMD EPYC)."]}}